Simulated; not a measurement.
{"series": "Si(CH3)3(N(C(CH3)(NCH(CH3)2))(CH(CH3)2))* → Si(CH3)2(N(C(CH3)(NCH(CH3)2))(CH(CH3)2))* + CH3*, on the clean faces of conductors", "what_changes": "the face", "about": "These values are gathered from the members' own records, and the series may have further members that aren't given here. A pair of members is compared in the methods that have both. The methods disagree on it if two put it in opposite orders, each by more than any stated margin, and it's otherwise too close to tell if one is within that margin. Signs are counted likewise. A percentage is null where the mean size is within the margin. Agreement between methods doesn't show that they're right.", "quantities": [{"quantity": "the reaction's energy, in eV", "methods_and_checks": ["Plane-wave PAW DFT. rev-vdW-DF2 made the structures and vibrations, from starts that learned potentials proposed, and r²SCAN+rVV10, optB88-vdW and RPBE are single points on those structures. optB88-vdW is close kin to rev-vdW-DF2, so their agreement shows little, and RPBE has no dispersion, so it binds large fragments too weakly. A star marks what is adsorbed. Each fragment is alone in its cell on a clean face, where a film that grows is crowded and rough. Energies are electronic, with no zero-point energy unless they say so. Against 9 binding energies of H, O and small molecules on Ru, Rh and Ir, derived from measurements, the mean absolute error was 0.33 eV (29% of the mean size) in rev-vdW-DF2, 0.49 (43%) in r²SCAN+rVV10, 0.33 (29%) in optB88-vdW and 0.29 (25%) in RPBE. In rev-vdW-DF2, all of them were too strong. RPBE's error is mostly that of NH₃ and two alkanes, which it binds too weakly or not at all. In rev-vdW-DF2, 7 differences between them of over 0.2 eV (0.61 on average) were 25% off, and 100% had the right sign. So rev-vdW-DF2 missed our pass mark (0.2 eV and 25%, with differences under 50% off and 85% right in sign). Trends between faces are barely tested. No measured case had a halogen, a precursor or a large ligand, or was on Mo or a compound."], "members": [{"member": "Co(0001)", "note": "Si(CH3)3(N(C(CH3)(NCH(CH3)2))(CH(CH3)2))* is taken as it lands from the gas, with no full bond from its Si to the slab. A form with one may be much lower, and may be the one in which it lands on another face.", "rev-vdW-DF2": -0.99, "r²SCAN+rVV10": -1.08, "optB88-vdW": -0.72, "RPBE": 0.44}, {"member": "Cu(111)", "note": "Si(CH3)3(N(C(CH3)(NCH(CH3)2))(CH(CH3)2))* is taken as it lands from the gas, with no full bond from its Si to the slab. A form with one may be much lower, and may be the one in which it lands on another face.", "rev-vdW-DF2": 0.24, "r²SCAN+rVV10": -0.14, "optB88-vdW": 0.41, "RPBE": 1.31}], "agreement": {"margin": 0.05, "all methods but RPBE": {"on_each_member's_sign": {"agree": 1, "disagree": 1}, "on_each_pair's_order": {"agree": 1, "disagree": 0}}, "all methods": {"on_each_member's_sign": {"agree": 0, "disagree": 2}, "on_each_pair's_order": {"agree": 1, "disagree": 0}}, "r²SCAN+rVV10 against rev-vdW-DF2": {"on_each_member's_sign": {"agree": 1, "disagree": 1}, "on_each_pair's_order": {"agree": 1, "disagree": 0}, "mean_difference": -0.235, "mean_absolute_difference_as_percent_of_the_mean_size": 38.2, "mean_absolute_difference_in_changes_between_members_as_percent_of_their_mean_size": 23.6}, "optB88-vdW against rev-vdW-DF2": {"on_each_member's_sign": {"agree": 2, "disagree": 0}, "on_each_pair's_order": {"agree": 1, "disagree": 0}, "mean_difference": 0.22, "mean_absolute_difference_as_percent_of_the_mean_size": 35.8, "mean_absolute_difference_in_changes_between_members_as_percent_of_their_mean_size": 8.1}, "RPBE against rev-vdW-DF2": {"on_each_member's_sign": {"agree": 1, "disagree": 1}, "on_each_pair's_order": {"agree": 1, "disagree": 0}, "mean_difference": 1.25, "mean_absolute_difference_as_percent_of_the_mean_size": 203.3, "mean_absolute_difference_in_changes_between_members_as_percent_of_their_mean_size": 29.3}}}, {"quantity": "the barrier, as the rise from the reactants to the highest of them, the top and the products, in eV", "methods_and_checks": ["Plane-wave PAW DFT. rev-vdW-DF2 made the structures and vibrations, from starts that learned potentials proposed, and r²SCAN+rVV10, optB88-vdW and RPBE are single points on those structures. optB88-vdW is close kin to rev-vdW-DF2, so their agreement shows little, and RPBE has no dispersion, so it binds large fragments too weakly. A star marks what is adsorbed. Each fragment is alone in its cell on a clean face, where a film that grows is crowded and rough. Energies are electronic, with no zero-point energy unless they say so. Against 15 barriers of small molecules on Ru, Rh, Ir and NiAl, derived from measurements (three are those of functionals that match molecular beams, one of them RPBE), the mean absolute error was 0.41 eV (46% of the mean size) in rev-vdW-DF2, 0.50 (55%) in r²SCAN+rVV10, 0.35 (39%) in optB88-vdW and 0.16 (18%) in RPBE. On average rev-vdW-DF2 put the 7 from the gas 0.56 eV (77%) too low, the 5 splittings on the surface 0.29 eV (31%) too low and the 3 recombinations 0.28 eV (22%) too high. In rev-vdW-DF2, 29 differences between them of over 0.2 eV (0.87 on average) were 58% off, and 86% had the right sign. So rev-vdW-DF2 missed our pass mark (0.2 eV and 25%, with differences under 50% off and 85% right in sign). RPBE met it. Trends between faces are barely tested. No measured case had a halogen, a precursor or a large ligand, or was on Mo or a silicide."], "members": [{"member": "Co(0001)", "note": "Si(CH3)3(N(C(CH3)(NCH(CH3)2))(CH(CH3)2))* is taken as it lands from the gas, with no full bond from its Si to the slab. A form with one may be much lower, and may be the one in which it lands on another face. The top changes the cell's moment by -1.9 μB in rev-vdW-DF2, but by +0.2 in r²SCAN+rVV10, so their magnetic states may differ.", "rev-vdW-DF2": 1.24, "r²SCAN+rVV10": 1.17, "optB88-vdW": 1.56, "RPBE": 3.11}, {"member": "Cu(111)", "note": "Si(CH3)3(N(C(CH3)(NCH(CH3)2))(CH(CH3)2))* is taken as it lands from the gas, with no full bond from its Si to the slab. A form with one may be much lower, and may be the one in which it lands on another face. The top moves an atom of the slab by 0.9 Å, so it doesn't simply lie on the face as that was cut.", "rev-vdW-DF2": 2.12, "r²SCAN+rVV10": 2.12, "optB88-vdW": 2.16, "RPBE": 2.82}], "agreement": {"margin": 0.05, "all methods but RPBE": {"on_each_member's_sign": {"agree": 2, "disagree": 0}, "on_each_pair's_order": {"agree": 1, "disagree": 0}}, "all methods": {"on_each_member's_sign": {"agree": 2, "disagree": 0}, "on_each_pair's_order": {"agree": 0, "disagree": 1}}, "r²SCAN+rVV10 against rev-vdW-DF2": {"on_each_member's_sign": {"agree": 2, "disagree": 0}, "on_each_pair's_order": {"agree": 1, "disagree": 0}, "mean_difference": -0.035, "mean_absolute_difference_as_percent_of_the_mean_size": 2.1, "mean_absolute_difference_in_changes_between_members_as_percent_of_their_mean_size": 8.0}, "optB88-vdW against rev-vdW-DF2": {"on_each_member's_sign": {"agree": 2, "disagree": 0}, "on_each_pair's_order": {"agree": 1, "disagree": 0}, "mean_difference": 0.18, "mean_absolute_difference_as_percent_of_the_mean_size": 10.7, "mean_absolute_difference_in_changes_between_members_as_percent_of_their_mean_size": 31.8}, "RPBE against rev-vdW-DF2": {"on_each_member's_sign": {"agree": 2, "disagree": 0}, "on_each_pair's_order": {"agree": 0, "disagree": 1}, "mean_difference": 1.28, "mean_absolute_difference_as_percent_of_the_mean_size": 76.5, "mean_absolute_difference_in_changes_between_members_as_percent_of_their_mean_size": 133.0}}}]}